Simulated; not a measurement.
{"formula": "PdPtAl2", "space_group": "Fm-3m", "property": "orbital make-up of the electronic states", "method": {"name": "r²SCAN, with Löwdin's projections of the states", "program": "our DFT code", "known_error": "In our tests on 61 crystals, our DFT code and VASP agreed within 0.05 eV on a centre and 1 point on a share nine times in ten, but another choice of orbitals often changes a share by 10 to 60% of itself, and typically moves a centre by 0.1 eV, or by 0.3 for an early metal's d and 0.7 for a metal's p."}, "notes": ["Our DFT code projects the states on free atoms' orbitals, made orthogonal by Löwdin's method, and our own script averages over energy, so counts and shares are approximate.", "A shell's centre is the mean energy of the middle 80% of its filled states, over all its element's atoms, and its marks are the means around their 10% and 90% points. Its count includes its share of the bonds, so a formally empty shell has one too.", "Energies are from the Fermi level, and states are counted down to −12 eV, or −17 for Al 3p. A shell may have gaps between its marks, so its centre is a mean and needn't be a level. Weight in a distant band can pull a mark far out, and the centre too.", "Densities of states are of both spins, and are converged to about 5%, except beside narrow peaks and in dips. Those at the Fermi level are averaged over about 0.1 eV, so beside a steep edge they take in its tail.", "The rest of the states lies in shells that aren't named, such as most elements' outer s, or in no orbital, as between the atoms. Most metals' empty p shells aren't projected on, so their neighbours' counts and shares take in part of that weight.", "These states are calculated without spin–orbit coupling, which would split Pt 5d."], "caution": "The crystal's structure or ground state is in some doubt; see the notes after the results.", "structure": {"cell": {"a": 6.115}, "sites": [["Pd", "4a", 0, 0, 0], ["Pt", "4b", 0.5, 0.5, 0.5], ["Al", "8c", 0.25, 0.25, 0.25]], "relaxed_in": "r²SCAN", "starting_structure": "a calculated one from the Alexandria database"}, "values": {"filled_shells": {"Pd 4d": {"electrons_per_atom": 9.4, "centre_eV": -4.09, "lower_mark_eV": -6.3, "upper_mark_eV": -2.1}, "Pt 5d": {"electrons_per_atom": 9.1, "centre_eV": -4.41, "lower_mark_eV": -6.5, "upper_mark_eV": -2.3}, "Al 3p": {"electrons_per_atom": 2.2, "centre_eV": -4.82, "lower_mark_eV": -8.7, "upper_mark_eV": -0.8}}, "states_at_the_fermi_level_per_eV_per_atom": 0.3, "mean_states_per_eV_per_atom_in_ranges_from_the_fermi_level": {"−1.5 to 0 eV": 0.39, "−0.3 to 0 eV": 0.32, "0 to 0.3 eV": 0.29, "0 to 1.5 eV": 0.23}, "shares_at_the_fermi_level_percent": {"Al 3p": 43, "Pt 5d": 19, "Pd 4d": 18, "the rest": 20}, "states_at_the_fermi_level_per_eV_per_atom_of_its_element": {"Pd 4d": 0.22, "Pt 5d": 0.23, "Al 3p": 0.26}}, "ground_state": {"method": "r²SCAN", "program": "our DFT code", "energy_above_hull_meV_per_atom": 59, "magnetic_order": "none"}, "notes_on_the_results": {"notes": ["Within 1.5 eV of the Fermi level the density of states, per eV and atom and averaged over about 0.1 eV, is highest (0.52) at −1.00 eV. It stays above half of that from −1.33 to +0.38 eV. Within 1.5 eV of the Fermi level it is lowest (0.15) at the lower end of that range.", "The remaining notes are on the crystal's structure and ground state.", "The crystal lies 59 meV per atom above another structure of this formula, one from OQMD in space group P2_1."]}, "run_times": {"this_property": ["Our DFT code, r²SCAN single point with density of states (4 atoms, 10×10×10 k-mesh, 19×19×19 k-mesh for the density of states): 11 s on 4 vCPUs (Intel Xeon)."]}}